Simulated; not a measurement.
{"formula": "PbMgCo2F8", "space_group": "P2/m", "property": "refractive index and optical absorption", "method": {"name": "r²SCAN+U by independent particles, moved to HSE06's gap, without excitons, local fields, phonons or spin–orbit coupling", "program": "dft", "known_error": "We have no test on magnets, and in our tests on 54 other crystals with direct gaps over 1.2 eV, it missed the refractive index measured below the gap by 3% on average."}, "notes": ["In a magnet one shift for all transitions is crude, and those within an ion's own shell, which colour many such crystals, are missing. If p, d or f levels of Pb form a band edge, spin–orbit coupling mixes them, which can brighten a weak or forbidden transition, though not one that parity forbids, and can shrink the spread between polarisations.", "The onsets share the error of HSE06's gap. In our tests on 44 magnetic insulators of 3d metals, HSE06 missed the measured gap, mostly an edge of absorption, by 0.7 eV on average, and was usually too wide.", "The remaining notes are on the crystal's structure and ground state.", "In our tests on five chlorides and bromides, the gap in r²SCAN with a U was up to 1.5 eV too narrow. We have tested no fluoride, whose gap may be several eV too narrow.", "r²SCAN+U can choose the wrong magnetic order, or give one to a crystal that really has none."], "structure": {"cell": {"a": 4.847, "b": 6.716, "c": 4.893, "beta": 91.84}, "sites": [["Pb", "1a", 0, 0, 0], ["Mg", "1b", 0, 0.5, 0], ["Co", "2l", 0.5, 0.2667, 0.5], ["F", "2m", 0.374, 0, 0.7009], ["F", "2n", 0.3137, 0.5, 0.7143], ["F", "4o", 0.1882, 0.2918, 0.2234]], "relaxed_in": "r²SCAN+U (U = 2.3 eV on Co)", "starting_structure": "a calculated one from the Alexandria database"}, "values": {"refractive_index_at_long_wavelengths": 1.59, "electronic_permittivity": 2.52, "refractive_index_at_589_nm": 1.6, "refractive_index_at_589_nm_by_polarisation": {"at 23° from a": 1.59, "at 21° from c": 1.6, "along b": 1.62}, "birefringence_at_long_wavelengths": 0.029, "birefringence_at_589_nm": 0.03, "abbe_number": 49, "onset_of_direct_absorption_at_1_per_μm_eV": 5.37, "onset_above_band_gap_eV": 0.44, "onset_of_direct_absorption_at_10_per_μm_eV": 6.26, "direct_absorption_at_589_nm_per_μm": 0, "efficiency_of_an_ideal_solar_cell_0.5_μm_thick_by_direct_absorption_percent": 0.0}, "ground_state": {"method": "r²SCAN+U", "program": "dft", "energy_above_hull_meV_per_atom": 80, "magnetic_order": "antiferromagnetic"}, "notes_on_the_results": {"notes": ["Every transition is moved up by 1.20 eV, which makes the least direct gap 4.94 eV, as in HSE06. That is also its band gap, to within 0.02 eV.", "The transition across r²SCAN+U's least direct gap is forbidden or nearly so: its Kane energy 2|p|²/m is under 0.01 eV. The first transition at that point whose mean Kane energy is 1 eV or more lies 2.47 eV higher.", "Direct absorption that is under 1 per μm, but can still matter in a thick piece, begins at the least direct gap of 4.94 eV.", "Some polarisation reaches 1 per μm at 5.34 eV, and each has done so by 5.70 eV. But they don't all reach it at once until 5.93 eV.", "Up to 12 eV, the mean ε₂, smoothed by 0.1 eV, has peaks of 1.1 at 6.5 eV, 2.2 at 8.8 eV and 2.3 at 9.8 eV."]}, "run_times": {"this_property": ["HSE06 single point with band energies (24 atoms, 16 k-points, bands at 1 k-point, spin-polarised): 53 s on 16 vCPUs (Intel Xeon).", "r²SCAN+U single point with independent-particle optics (24 atoms, 120 k-points, 60-point k-mesh for the optics, 204 bands, k·p interpolation between the k-points, spin-polarised): 98 s on 16 vCPUs (Intel Xeon).", "r²SCAN+U single point with independent-particle optics (24 atoms, 120 k-points, 1 k-point for the optics, 61 empty bands, spin-polarised): 57 s on 16 vCPUs (Intel Xeon).", "Together these used 55 vCPU-minutes."]}}